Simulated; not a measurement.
{"title": "The residual resistivity of W5Si3 (W5Si3 type) with a long-range order of 0.76", "composition, at.%": {"Si": 37.5, "W": 62.5}, "the perfect crystal": "W5Si3 (W5Si3 type), I4/mcm (140)", "series": ["The residual resistivity of W5Si3 (W5Si3 type) as it loses its order", "The residual resistivity of silicides with a long-range order of about 0.75"], "method": "The Kubo–Greenwood formula, summed by our own script on the levels and velocities of plane-wave PAW DFT in VASP 6.6.1, in r²SCAN, PBEsol and LDA, all on structures that PBEsol relaxed at 400 eV on 2×2×2 k-points. Each method has one self-consistent run on each cell, on 8 other inequivalent k-points, at 400 eV, with a Gaussian smearing of 0.1 eV and the PBE PAW datasets Si and W. The runs have no spin, and no moments were tried. A periodic cell conducts perfectly by itself, so each one's conductivity, as a mean over directions, was summed with an added scattering rate η of 0.1 to 0.5 eV (a Lorentzian's half width), and fitted to 1/(ρ + aη) + cη. The result is the cells' mean ρ, and the extrapolation is our own. The atoms are at rest, so it leaves out phonons, as well as grain boundaries, surfaces, spin–orbit coupling and localisation beyond the cell.", "structures found by": "Three supercells of different shapes each had 72 Si and 120 W sites. In each, 11 random atoms of each element swapped places. The long-range order is 1 less the shares of each element's sites that hold the other, so that 0 is random. Each cell was shaken and relaxed on the learned potential PET-MAD, and PBEsol then relaxed its atoms and its cell. The disorder is frozen in, and wasn't annealed. We didn't calculate whether the crystal would hold so much, or would hold it in this form, so a real film may instead have other defects, clusters or a second phase.", "our tests": "We compared about 680 of our results with about 3 defects for each 100 sites, in PBEsol, with the dilute limit by another method and program, which they needn't match exactly. In hosts with ample carriers, about 530 defects with no spin gave a median of 0.99 times that limit, with four fifths between 0.78 and 1.22 times, and all between 0.3 and 2.5. Another 70 weak scatterers, whose limit is under 5 µΩ·cm, gave 0.8 to 2.3 times, and 34 that were run with spin 0.2 to 1.9. In semimetals and other hosts with few carriers, 46 gave 0.1 to 3.3 times. That leaves out the cases that we call unresolved and ten whose guests lay in another place, and no larger amount was compared. The functionals share these errors, so their spread is no bound on them.", "lab check": "This method narrowly passed its lab check on crystals. r²SCAN (or PBEsol, for three with moments) was off by a factor of 1.32 on average, where our limit for passing is 1.35, against the measured residual resistivities of 21 crystals with 2 to 26% of vacancies or solutes. It gave 0.6 to 1.3 times the measured value, but 3.5 times for one nitride whose perfect crystal is unstable. It put in the right order all ten pairs that differ only in amount, and whose measured values differ by over 20%. None had interstitials or exchanged atoms, and none was of NiAl, TiN, Ru, Mo, Rh or Ir.", "doubts": ["Spin–orbit coupling, which these values lack, raised the resistivity of a lone defect of their sort by 32% in our other runs."], "results": {"r²SCAN": {"the residual resistivity, in µΩ·cm": 152, "the same from each cell alone, µΩ·cm": [151, 149, 155], "the same from η of 0.2 to 0.6 eV, µΩ·cm": 153, "the same for the perfect crystal, which should give zero, µΩ·cm": 14.2, "states at the Fermi level, per eV and atom": 0.5, "the perfect crystal's states there": 0.45, "energy over the perfect crystal, eV per atom": 0.149}, "PBEsol": {"the residual resistivity, in µΩ·cm": 147, "the same from each cell alone, µΩ·cm": [147, 146, 149], "the same from η of 0.2 to 0.6 eV, µΩ·cm": 148, "the same for the perfect crystal, which should give zero, µΩ·cm": 14.2, "states at the Fermi level, per eV and atom": 0.54, "the perfect crystal's states there": 0.5, "energy over the perfect crystal, eV per atom": 0.139}, "LDA": {"the residual resistivity, in µΩ·cm": 146, "the same from each cell alone, µΩ·cm": [146, 145, 147], "the same from η of 0.2 to 0.6 eV, µΩ·cm": 147, "the same for the perfect crystal, which should give zero, µΩ·cm": 13.9, "states at the Fermi level, per eV and atom": 0.54, "the perfect crystal's states there": 0.5, "energy over the perfect crystal, eV per atom": 0.14}}, "the methods' range, as % of their mean": 4, "each element's rough share of the states at the Fermi level within the atoms' spheres, in r²SCAN, %": {"Si": 4, "W": 96}, "the relaxed cells, in PBEsol": {"density, g/cm³": 14.4, "the perfect crystal's density, g/cm³": 14.8, "swelling over the perfect crystal with as many sites, % by volume (unsure by 0.5 points or more)": 2.3, "the largest principal strain of any cell against the perfect crystal, at equal volumes, % (unsure by up to 2 points)": 1.1, "rms move of the atoms from their sites, Å": 0.19, "shortest and typical distance from an atom of the first element to the nearest of the second, Å": {"Si–Si": [2.36, 2.52], "Si–W": [2.4, 2.51], "W–W": [2.43, 2.66]}}, "the first cell": {"vectors, Å": [[-9.72, -9.662, 0.008], [-9.678, 9.62, -0.048], [-0.03, 0.042, -14.855]], "atoms, Å": [["Si", -14.56, 4.78, -8.74], ["Si", -14.57, 4.74, -11.19], ["Si", -11.3, 3.16, -10.07], ["Si", -11.34, 6.55, -12.35], ["Si", -3.26, 1.62, -12.23], ["Si", -7.25, -0.62, -9.81], ["Si", -7.41, 5.5, -12.45], ["Si", -9.73, 0.06, -6.22], ["Si", -6.47, -1.65, -7.32], ["Si", -7.98, 3.18, -7.64], ["Si", -6.49, 1.76, -9.97], ["Si", -8.02, 6.47, -9.72], ["Si", -10.36, 2.43, -7.52], ["Si", -4.88, 4.82, -8.71], ["Si", -14.59, -4.8, -11.21], ["Si", -11.36, -6.47, -9.92], ["Si", -11.37, -3.2, -12.36], ["Si", -12.91, 1.71, -12.46], ["Si", -4.9, -4.81, -6.22], ["Si", -11.42, 3.2, -4.85], ["Si", -3.24, -1.64, -5.02], ["Si", -11.39, 6.48, -7.73], ["Si", -3.17, 1.65, -7.42], ["Si", -19.38, -0.01, -8.73], ["Si", -16.28, -1.65, -7.44], ["Si", -8.07, -6.47, -7.25], ["Si", -16.2, 1.69, -10.01], ["Si", -8.07, -3.08, -9.94], ["Si", -7.49, -5.45, -9.93], ["Si", -9.62, -0.02, -3.73], ["Si", -6.59, -1.66, -2.52], ["Si", -8.02, 3.14, -2.81], ["Si", -8.1, 6.56, -5.03], ["Si", -7.46, 4.26, -5.1], ["Si", -4.95, 4.72, -3.72], ["Si", -4.91, 4.76, -6.2], ["Si", -11.31, -6.52, -4.68], ["Si", -12.88, 1.68, -7.5], ["Si", -14.52, 4.77, -13.59], ["Si", -14.5, 4.82, -1.22], ["Si", -11.38, 3.15, -0.11], ["Si", -3.24, -1.65, -14.78], ["Si", -11.37, 6.4, -2.41], ["Si", -9.67, 9.54, -1.23], ["Si", -9.68, 9.62, -3.7], ["Si", -16.24, -1.7, -2.64], ["Si", -8.08, -6.43, -2.08], ["Si", -16.2, 1.65, -4.83], ["Si", -8.01, -3.21, -5.13], ["Si", -9.67, -0.04, -11.17], ["Si", -9.65, 0.08, -13.62], ["Si", -6.49, -1.71, -12.36], ["Si", -8.02, 3.11, -12.35], ["Si", -6.7, 1.68, -14.84], ["Si", -8.05, 6.52, -0.23], ["Si", -4.31, 2.21, -14.81], ["Si", -11.94, 4.2, -12.48], ["Si", -9.05, 2.45, -0.07], ["Si", -4.89, 4.84, -13.62], ["Si", -4.87, 4.84, -1.21], ["Si", -11.54, -6.48, -0.14], ["Si", -12.84, -1.68, -0.11], ["Si", -11.52, -3.07, -2.97], ["Si", -12.89, 1.62, -2.46], ["Si", -9.12, -2.43, -2.36], ["Si", -10.28, -4.46, -1.22], ["Si", -16.8, -0.71, -14.84], ["Si", -19.39, 0.0, -11.2], ["Si", -9.71, 9.61, -13.67], ["Si", -16.16, -1.75, -12.31], ["Si", -8.09, -6.52, -12.61], ["Si", -8.09, -3.2, -14.77], ["W", -3.13, -1.73, -9.9], ["W", -5.63, -2.66, -9.89], ["W", -8.96, 7.51, -12.45], ["W", -4.89, -0.02, -11.11], ["W", -9.66, 4.88, -11.2], ["W", -12.36, 5.37, -10.11], ["W", -2.21, -0.63, -12.34], ["W", -10.28, 7.47, -10.0], ["W", -4.15, -2.67, -12.34], ["W", -9.74, 0.07, -8.7], ["W", -4.13, 2.68, -9.94], ["W", -9.73, 4.79, -8.73], ["W", -4.9, 0.03, -8.65], ["W", -7.49, 0.71, -7.45], ["W", -7.02, 4.26, -10.16], ["W", -5.49, 2.67, -7.46], ["W", -12.35, 4.13, -7.48], ["W", -2.17, 0.76, -9.9], ["W", -9.01, 2.2, -9.9], ["W", -12.83, -1.72, -9.89], ["W", -15.29, -2.67, -9.92], ["W", -9.03, -2.2, -12.39], ["W", -14.57, 0.01, -11.18], ["W", -9.75, -4.87, -11.2], ["W", -12.41, -4.23, -9.96], ["W", -11.87, -0.69, -12.44], ["W", -10.35, -2.24, -9.96], ["W", -17.19, -0.74, -9.95], ["W", -7.1, -4.18, -12.19], ["W", -13.83, -2.66, -12.39], ["W", -14.5, 4.76, -3.74], ["W", -5.59, -2.59, -4.93], ["W", -9.04, 7.45, -7.44], ["W", -4.81, 0.06, -6.17], ["W", -9.77, 4.81, -6.26], ["W", -12.34, 5.54, -5.1], ["W", -2.2, -0.65, -7.5], ["W", -10.44, 7.46, -4.97], ["W", -7.49, -0.63, -5.03], ["W", -7.03, 5.49, -7.38], ["W", -4.17, -2.67, -7.43], ["W", -9.74, -9.51, -6.17], ["W", -10.38, -7.39, -7.52], ["W", -13.81, 2.63, -9.93], ["W", -9.72, -4.83, -8.66], ["W", -14.58, 0.02, -8.7], ["W", -17.18, 0.71, -7.59], ["W", -15.26, 2.64, -7.51], ["W", -12.4, -5.56, -7.51], ["W", -11.9, 0.75, -10.15], ["W", -9.01, -7.48, -9.99], ["W", -9.48, 0.0, -1.24], ["W", -6.51, 1.93, -4.96], ["W", -10.35, 2.17, -2.4], ["W", -4.01, 2.69, -4.95], ["W", -9.75, 4.86, -3.78], ["W", -4.83, 0.01, -3.7], ["W", -7.41, 0.67, -2.63], ["W", -5.57, 2.69, -2.25], ["W", -12.36, 4.12, -2.5], ["W", -2.24, 0.64, -4.81], ["W", -9.13, 2.22, -5.11], ["W", -12.84, -1.75, -5.02], ["W", -11.48, -3.09, -7.44], ["W", -15.34, -2.73, -4.94], ["W", -8.97, -2.19, -7.42], ["W", -14.62, 0.0, -6.23], ["W", -9.78, -4.89, -6.12], ["W", -12.37, -4.28, -5.06], ["W", -11.94, -0.56, -7.42], ["W", -10.22, -2.15, -4.94], ["W", -17.18, -0.64, -4.99], ["W", -7.08, -4.18, -7.58], ["W", -14.01, -2.66, -7.44], ["W", -3.16, 1.74, -2.37], ["W", -5.62, -2.66, -14.8], ["W", -9.05, 7.44, -2.54], ["W", -4.92, -0.1, -1.22], ["W", -9.65, 4.73, -1.31], ["W", -12.37, 5.45, -14.74], ["W", -2.18, -0.76, -2.4], ["W", -10.42, 7.46, -14.88], ["W", -7.45, -0.69, -14.67], ["W", -7.08, 5.48, -2.56], ["W", -4.19, -2.59, -2.4], ["W", -10.32, -7.5, -2.39], ["W", -13.84, 2.57, -5.13], ["W", -9.6, -4.81, -3.54], ["W", -14.55, 0.0, -3.76], ["W", -17.23, 0.57, -2.35], ["W", -7.06, -5.51, -4.97], ["W", -15.25, 2.61, -2.46], ["W", -12.42, -5.37, -2.46], ["W", -11.85, 0.7, -4.91], ["W", -8.99, -7.43, -4.8], ["W", -10.37, 2.2, -12.52], ["W", -9.65, 4.88, -13.68], ["W", -4.85, -0.01, -13.58], ["W", -7.49, 0.58, -12.22], ["W", -7.09, 4.25, -14.72], ["W", -5.53, 2.64, -12.52], ["W", -2.21, 0.68, -0.01], ["W", -15.3, -2.65, -14.84], ["W", -14.51, -0.09, -1.29], ["W", -12.47, -4.1, -14.77], ["W", -11.87, -0.68, -2.51], ["W", -10.36, -2.1, -14.86], ["W", -7.06, -4.12, -2.43], ["W", -13.93, -2.71, -2.53], ["W", -16.36, 1.7, -14.86], ["W", -10.54, -7.44, -12.38], ["W", -13.89, 2.59, -0.06], ["W", -9.76, -4.86, -13.76], ["W", -14.5, -0.06, -13.64], ["W", -17.23, 0.58, -12.5], ["W", -7.0, -5.41, -14.8], ["W", -15.26, 2.62, -12.42], ["W", -12.41, -5.58, -12.45], ["W", -11.92, 0.77, -14.85], ["W", -9.25, -7.44, -14.81]]}, "notes_on_the_results": {"doubts": ["The perfect crystal should give zero, but gives 14 µΩ·cm in r²SCAN, 14 µΩ·cm in PBEsol and 14 µΩ·cm in LDA, as the fit can take low transitions between a crystal's own bands for scattering. But these cells' spectrum in PBEsol is flat on average up to 0.3 eV, and each method's value is within 10% of what its lowest 0.05 eV gives with no fit, so the fit probably doesn't err so here."]}, "run_times": ["relaxations with the learned potential PET-MAD, and not DFT, 4 runs (192 atoms): 36 to 1,380 s each on 4 vCPUs (AMD EPYC, Intel Xeon).", "PBEsol relaxation, in VASP, 5 runs (192 atoms): 840 to 3,699 s each on 32 vCPUs (AMD EPYC, Intel Xeon).", "r²SCAN single point with optical matrix elements, in VASP, 6 runs (192 atoms): 1,108 to 2,710 s each on 32 vCPUs (AMD EPYC).", "PBEsol single point with optical matrix elements, in VASP, 6 runs (192 atoms): 904 to 2,675 s each on 32 vCPUs (AMD EPYC).", "LDA single point with optical matrix elements, in VASP, 6 runs (192 atoms): 1,103 to 1,833 s each on 32 vCPUs (AMD EPYC)."]}